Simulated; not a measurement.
{"formula": "Tl2PaI2Cl4", "space_group": "C2/m", "property": "band gap", "method": {"name": "HSE06, without phonons or spin–orbit coupling", "program": "dft", "known_error": "We have no test on such magnets, and in our tests on four magnetic dioxides of actinides HSE06 missed the measured gap by 0.3 eV on average."}, "notes": ["The least direct gap is taken within one spin.", "Spin–orbit coupling, which is left out, splits a partly filled f shell, and may change this gap markedly.", "Coordinates of k are in the reciprocal axes of the conventional cell.", "The remaining notes are on the crystal's structure and ground state.", "Few compounds of Pa have been made, so a missing competing phase is likelier than usual.", "A partly filled 5f shell has several states in r²SCAN, and a calculation can end in one that is up to 0.1 eV per atom above the lowest, with another gap and another ranking of the magnetic orders.", "r²SCAN puts the filled 5f levels of protactinium too high and the empty ones too low, so the real gap may be much wider than r²SCAN's, as it was by 1.5 to 2 eV in our tests of three dioxides.", "r²SCAN+rVV10 can choose the wrong magnetic order, or give one to a crystal that really has none."], "caution": "The crystal's structure or ground state is in some doubt; see the notes after the results.", "values": {"band_gap_eV": 3.09, "gap_type": "indirect, but nearly direct", "valence_top_at": "Γ", "conduction_bottom_at": "zone-boundary point k = (1, 0, 0)", "least_direct_gap_eV": 3.1, "least_direct_gap_at": "zone-boundary point k = (1, 0, 0)", "band_gap_with_spin_orbit_eV": null}, "structure": {"cell": {"a": 12.71, "b": 7.202, "c": 7.141, "beta": 94.74}, "sites": [["Tl", "4i", 0.3204, 0, 0.7673], ["Pa", "2a", 0, 0, 0], ["I", "4i", 0.1463, 0, 0.36], ["Cl", "8j", 0.1172, 0.2563, 0.8573]], "relaxed_in": "r²SCAN+rVV10", "starting_structure": "a calculated one from the Alexandria database"}, "ground_state": {"method": "r²SCAN+rVV10", "program": "dft", "energy_above_hull_meV_per_atom": 61, "band_gap_eV": 1.15, "band_gap_with_spin_orbit_eV": 0.97, "magnetic_order": "ferromagnetic", "kind_of_order_is_decided_in_this_method": false}, "notes_on_the_results": {"notes": ["Both edges belong to the majority spin.", "HSE06 with spin–orbit coupling isn't set up here for magnets. The change that the coupling makes in r²SCAN+rVV10 would leave a gap of 2.91 eV, but what it does to this partly filled shell there needn't hold in HSE06.", "The remaining notes are on the crystal's structure and ground state.", "The crystal's relaxation moved far from the starting structure.", "The ground state's moments on protactinium are the spins alone, without the orbital moments that spin–orbit coupling brings. The real moments on protactinium, and their order, may be quite different, or they may vanish.", "The magnetic order is undecided, since the lowest states are too close to rank with confidence. The spins lie 7.1 Å or more apart and hardly couple, so they would be paramagnetic at all but the lowest temperatures."]}, "run_times": {"this_property": ["HSE06 single point with band energies, 2 runs (9 atoms, 24 k-points, bands at 6 k-points, spin-polarised): 2.0 to 4.8 min each on 16 vCPUs.", "PBEsol+U single point, 2 runs (9 atoms, 9 k-points, spin-polarised): 7 to 9 s each on 4 vCPUs (Intel Xeon).", "PBEsol+U search for the lowest filling of the orbitals (9 atoms, 9 k-points, spin-polarised, light settings): 27 s on 4 vCPUs (Intel Xeon).", "Together these used 1.9 vCPU-hours."]}}